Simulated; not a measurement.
{"formula": "TaMnGe", "space_group": "P-62m", "property": "plasma frequency and Fermi velocity", "method": {"name": "r²SCAN", "program": "The DFT code and BoltzTraP2 26.3.1", "known_error": "In our tests on 28 metals, its plasma frequencies missed the measured ones by 13% in the median and were mostly too high, most of all in the magnets Fe and FeSn, at 1.7 and 2.6 times the measured."}, "notes": ["BoltzTraP2 interpolated the bands from 250 irreducible k-points. The sums over the Fermi surface are at 300 K, without spin–orbit coupling, averaged over magnetic domains. The plasma frequency is Drude's, unscreened. All electrons are taken to have one mean free path λ, which isn't calculated. Correlations that make electrons heavier are left out.", "These are the figures of the magnetic order that is given, and can change much with that order.", "The remaining notes are on the crystal's structure and ground state.", "A non-collinear magnetic order, of which none was calculated, may be lower.", "r²SCAN can give a metal moments that are too large, or that the real one lacks, and can choose the wrong order.", "r²SCAN's large moments on Mn made several metals' volumes over 5% too large in our tests."], "caution": "The crystal's structure or ground state is in some doubt; see the notes after the results.", "values": {"plasma_frequency_eV": 2.37, "rms_fermi_velocity_1e5_m_per_s": 2.87, "resistivity_times_mean_free_path_1e-16_ohm_m2": 26.5, "lowest_plasma_frequency_eV": 2.36, "highest_plasma_frequency_eV": 2.38, "resistivity_times_mean_free_path_along_best_axis_1e-16_ohm_m2": 26.0, "resistivity_times_mean_free_path_along_worst_axis_1e-16_ohm_m2": 26.8, "spin_polarisation_of_current_percent": -45}, "structure": {"cell": {"a": 6.597, "c": 3.576}, "sites": [["Ta", "3f", 0.4117, 0, 0], ["Mn", "3g", 0.7469, 0, 0.5], ["Ge", "1a", 0, 0, 0], ["Ge", "2d", "1/3", "2/3", 0.5]], "relaxed_in": "r²SCAN", "starting_structure": "a calculated one from the Materials Project"}, "ground_state": {"method": "r²SCAN", "program": "dft", "energy_above_hull_meV_per_atom": 0, "magnetic_order": "ferrimagnetic", "kind_of_order_is_decided_in_this_method": false}, "notes_on_the_results": {"notes": ["The plasma frequency is 2.36 eV in the ab plane and 2.38 along c, with a root mean square of 2.37.", "The resistivity times λ is 26.8 × 10⁻¹⁶ Ω m² in the ab plane and 26.0 along c, with a harmonic mean of 26.5.", "The mean plasma frequency is 1.24 eV for the majority spin and 2.01 eV for the minority spin, which add in squares. In these sums the two spins have 0.14 and 0.25 states per eV and atom, with root-mean-square velocities of 2.49 and 3.06 × 10⁵ m/s. With one relaxation time, the current's spin polarisation is 45%, in favour of the minority spin.", "The remaining notes are on the crystal's structure and ground state.", "The magnetic order is undecided, since most of the net moment is that of Mn spins, alone or in chains or layers, on which the other spins' couplings largely cancel, and no order was obtained that differs only in that these alternate.", "In its magnetic order, a distortion shifts atoms by up to 0.02 Å, which is averaged out in the structure that is given."]}, "run_times": {"this_property": ["r²SCAN single point with band energies, 3 runs (9 atoms, 896 k-points, spin-polarised): from 62 s (bands at 320 k-points) to 2.0 min (bands at 100 k-points) on 16 vCPUs, summing to 4.3 min.", "BoltzTraP2, band interpolation and Boltzmann transport, 2 runs (9 atoms, 9 bands): 5 s (100 irreducible k-points) and 5 s (250 irreducible k-points) on 4 vCPUs (AMD EPYC).", "Together these used 70 vCPU-minutes."]}}